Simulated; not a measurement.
{"formula": "Pb0.491Ca0.509S", "space_group": "Fm-3m", "property": "random alloy", "of": {"alloy": "Pb1-xCaxS", "x": 0.509}, "method": {"name": "r²SCAN+rVV10 on a special quasirandom cell of 110 atoms, at 0 K and without the entropy of mixing; the gap is HSE06's without spin–orbit coupling, self-consistent on one k-point, plus what a dense mesh adds in the end members, and with degenerate band edges averaged", "program": "The DFT code, and icet 4.0 for the arrangement", "known_error": "In our tests on 56 compounds of Tl, Pb or Bi, HSE06 without spin–orbit coupling missed the measured gap by 0.5 eV on average, and was usually too wide."}, "notes": ["That figure is of the gap at L, which is 0.80 eV in PbS and 7.44 in CaS.", "The distances are means over each shared site's 6 nearest atoms.", "The formation energy is relative to fcc Ca, fcc Pb and orthorhombic S₈.", "Our list of phases has no other structure of this formula, so none was compared."], "caution": "Some of these results are doubtful; see the notes after them.", "structure": {"cell": {"a": 5.819}, "sites": [[{"Pb": 0.491, "Ca": 0.509}, "4a", 0, 0, 0], ["S", "4b", 0.5, 0.5, 0.5]], "relaxed_in": "r²SCAN+rVV10", "starting_structure": "one between the relaxed PbS and CaS, both begun in the structure of PbS, which is a measured one from the Crystallography Open Database"}, "values": {"band_gap_eV": 2.38, "band_gap_with_spin_orbit_eV": 1.9, "gap_type": null, "bowing_at_this_x_eV": null, "end_members_gaps_in_this_structure_eV": {"PbS": 0.8, "CaS": 3.38}, "mixing_energy_meV_per_atom": 18.6, "interaction_parameter_eV_per_shared_site": 0.149, "formation_energy_eV_per_atom": -1.576, "density_g_per_cm3": 5.2, "volume_Å3_per_atom": 24.63, "volume_above_vegards_law_percent": 0.7, "mean_nearest_neighbour_distances_Å": {"Pb–S": 2.96, "Ca–S": 2.87}}, "ground_state": {"method": "r²SCAN+rVV10", "program": "dft", "energy_above_hull_meV_per_atom": 19}, "notes_on_the_results": {"notes": ["The gap lies 0.3 eV above the line between the end members', and may be too wide by about as much, since so small a cell lacks the larger clusters that would narrow it.", "The valence top has only 21% of its weight at L, unlike an end member's, so the gap counts as neither direct nor indirect. It may be narrower in a larger cell.", "The gap with spin–orbit coupling is HSE06's, less the 0.48 eV that the coupling takes from r²SCAN+rVV10's gap in this cell.", "The bowing has no value, since a band edge is unlike the end members'. Taken as they stand, the gaps would give 7.23 eV.", "The structure is the supercell's average, in PbS's symmetry, and the atoms lie up to 0.18 Å from its sites. A learned potential took the relaxation's first steps, and DFT finished it."]}, "run_times": {"this_property": ["r²SCAN+rVV10 single point, 7 runs (2 atoms): from 1 s (9×9×9 k-mesh) to 12 s (6×6×6 k-mesh, spin-polarised) on 4 vCPUs, summing to 31 s.", "r²SCAN+rVV10 relaxation, 5 runs (2 atoms): from 3 s (5×5×5 k-mesh, 2 steps) to 15 s (9×9×9 k-mesh, 4 steps) on 4 vCPUs (Intel Xeon), summing to 39 s.", "r²SCAN+rVV10 relaxation (110 atoms, 2×2×2 k-mesh, 5 steps): 18 min on 16 vCPUs (AMD EPYC).", "r²SCAN+rVV10 single point with band energies, 6 runs (2 atoms): from 1 s (6×6×6 k-mesh, bands at 52 k-points) to 2 s (55 k-points, bands at 3 k-points) on 4 vCPUs, summing to 11 s.", "r²SCAN+rVV10 single point with band energies (110 atoms, 1 k-point, bands at 7 k-points): 10 min on 16 vCPUs (Intel Xeon).", "r²SCAN+rVV10+SOC single point with band energies, 4 runs (2 atoms): from 5 s (55 k-points, bands at 3 k-points) to 18 s (6×6×6 k-mesh, with a search for the band edges over many further k-points) on 4 vCPUs, summing to 37 s.", "r²SCAN+rVV10+SOC single point with band energies (110 atoms, 1 k-point, bands at 1 k-point): 21 min on 32 vCPUs (AMD EPYC).", "The learned potential PET-MAD, first guess at the structure, which DFT may not use (2 atoms): 7 s on 4 vCPUs (AMD EPYC).", "The learned potential PET-MAD, relaxations of the shaken end members, with the choice of their supercell (110 atoms): 45 s on 4 vCPUs (AMD EPYC).", "HSE06 single point with band energies, 4 runs (2 atoms, bands at 3 k-points): from 7 s (55 k-points) to 26 s (7×7×7 k-mesh) on 16 vCPUs (AMD EPYC), summing to 52 s.", "icet and the learned potential PET-MAD, search for a special quasirandom structure, and its relaxation to start DFT from (110 atoms): 30 s on 4 vCPUs (Intel Xeon).", "HSE06 single point with unfolded bands (110 atoms, 1 k-point, bands at 2 k-points): 17 min on 32 vCPUs (AMD EPYC).", "Together these used 28 vCPU-hours.", "Of these, the runs added for a random alloy's supercell (methods run: r²SCAN+rVV10, a learned potential, HSE06, r²SCAN+rVV10+SOC) used 28 vCPU-hours.", "A calculation may also rest on runs that weren't added for it.", "Its runs, timed or not, include those on its pure end members."]}}